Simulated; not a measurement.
{"formula": "Sr3Lu2O6", "space_group": "I4/mmm", "property": "Seebeck coefficient against doping and temperature", "of": {"carriers": "electrons"}, "method": {"name": "Boltzmann equation at a constant relaxation time, on r²SCAN's bands with spin–orbit coupling", "program": "The DFT code and BoltzTraP2 26.3.1", "known_error": "In our only tests with gaps over 1 eV in r²SCAN, on three oxides and TiCoSb, whose gaps reach 2.2 eV, it fell short of all 14 measured coefficients, typically by a third. Our checks add no k-points between the lines that a note describes, so a value can occasionally be off by several times what they show, above all where many bands cross near an edge, as in a supercell."}, "notes": ["Each mass is that of one parabolic band with as many electrons and the same conductivity or Seebeck coefficient.", "The values without an axis are for grains of all orientations side by side.", "While one sign of carrier conducts, the coefficient depends on how the relaxation time changes with energy, and not on its length. The second set of values has scattering in proportion to the density of states, which in doped crystals missed measurements by more, nearly always falling short, and sometimes had the wrong sign.", "Doping only moves the Fermi level in the static crystal's bands, which is crude at 10²¹ per cm³. Phonon drag and polarons are left out, and whether the crystal can be so doped or so heated isn't calculated.", "The remaining notes are on the crystal's structure and ground state.", "The gap in r²SCAN is typically 20 to 30% too narrow, by our tests."], "structure": {"cell": {"a": 4.215, "c": 20.238}, "sites": [["Sr", "2a", 0, 0, 0], ["Sr", "4e", 0, 0, 0.1819], ["Lu", "4e", 0, 0, 0.3996], ["O", "4e", 0, 0, 0.2982], ["O", "8g", 0, 0.5, 0.0806]], "relaxed_in": "r²SCAN", "starting_structure": "a guess, made by putting other elements into a structure that a learned potential had relaxed, and scaling its cell"}, "values": {"net_doping_per_cm3": [1e+18, 1e+19, 1e+20, 1e+21], "seebeck_coefficient_microvolt_per_K": {"300 K": [-384, -196, -85, -33], "600 K": [-510, -318, -167, -63], "900 K": [-599, -404, -227, -89]}, "seebeck_coefficient_with_scattering_by_density_of_states_microvolt_per_K": {"300 K": [-335, -150, 0, -27], "600 K": [-424, -229, -58, -44], "900 K": [-490, -293, -114, -54]}, "seebeck_coefficient_by_axis_microvolt_per_K": {"a": {"300 K": [-385, -198, -93, -34], "600 K": [-519, -327, -178, -65], "900 K": [-610, -414, -237, -92]}, "c": {"300 K": [-382, -194, -67, -28], "600 K": [-490, -297, -138, -54], "900 K": [-569, -373, -196, -77]}}, "conductivity_over_relaxation_time_1e18_per_ohm_m_s": {"300 K": [0.066, 0.65, 5.4, 32], "600 K": [0.055, 0.54, 4.6, 32], "900 K": [0.045, 0.45, 4.1, 31]}, "conductivity_over_relaxation_time_by_axis_1e18_per_ohm_m_s": {"a": {"300 K": [0.067, 0.67, 5.8, 39], "600 K": [0.059, 0.58, 5.1, 39], "900 K": [0.05, 0.5, 4.7, 38]}, "c": {"300 K": [0.062, 0.61, 4.8, 17], "600 K": [0.049, 0.47, 3.7, 17], "900 K": [0.035, 0.35, 2.9, 17]}}, "fermi_level_above_the_conduction_band_bottom_eV": {"300 K": [-0.05, 0.02, 0.15, 0.37], "600 K": [-0.16, -0.04, 0.11, 0.37], "900 K": [-0.32, -0.14, 0.06, 0.36]}, "conductivity_mass_in_electron_masses": {"300 K": [0.43, 0.43, 0.52, 0.89], "600 K": [0.51, 0.52, 0.61, 0.89], "900 K": [0.62, 0.63, 0.69, 0.91]}, "seebeck_mass_in_electron_masses": {"300 K": [0.43, 0.43, 0.65, 1.1], "600 K": [0.57, 0.59, 0.77, 1.1], "900 K": [0.76, 0.77, 0.87, 1.0]}, "highest_power_factor_over_relaxation_time_1e10_W_per_m_K2_s": {"300 K": 5.8, "600 K": 17, "900 K": 28}, "doping_at_that_power_factor_per_cm3": {"300 K": 3e+20, "600 K": 4e+20, "900 K": 4e+20}, "seebeck_coefficient_at_that_power_factor_microvolt_per_K": {"300 K": -69, "600 K": -110, "900 K": -136}, "with_a_coefficient_of_at_least_100_microvolt_per_K": {"highest_power_factor_over_relaxation_time_1e10_W_per_m_K2_s": {"300 K": 3.1}, "doping_at_that_power_factor_per_cm3": {"300 K": 5e+19}, "seebeck_coefficient_at_that_power_factor_microvolt_per_K": {"300 K": -101}}, "gap_of_these_bands_eV": 2.89}, "ground_state": {"method": "r²SCAN", "program": "dft", "energy_above_hull_meV_per_atom": 125, "magnetic_order": "none"}, "notes_on_the_results": {"notes": ["The bands have a gap of 2.89 eV, against a gap of 3.13 eV without spin–orbit coupling.", "Within 0.3 eV of their bottom, the conduction bands have minima at Γ (one valley) and at the zone-boundary point k = (0.5, 0.5, 0) (one valley, 0.19 eV higher). Here k is in the reciprocal axes of the conventional cell. Valleys with a barrier of under 15 meV between them count as one. Where two bands cross, the interpolation can make the crossing look like a valley.", "The sums count the calculated bands' states within 1.2 eV of the band edges, with BoltzTraP2's limit on the Fermi function's argument (fd._FD_XMAX) set to 60. For the second set, our script finds the mean squared velocity at each energy in bins of 0.005 meV, on up to eight randomly shifted k-meshes.", "BoltzTraP2 interpolated the bands from 225 k-points that symmetry leaves distinct, and misses further points near the edges by about 1 meV. The crystal's lattice planes lie up to 10.1 Å apart, so each k-point near a band edge was put on a line of 12 across the zone, at right angles to those planes. As a check, the sums were repeated with lines of half as many, and with a Fourier series that is smoother from one line to the next, each time with other random shifts. That changes the given tables of Seebeck coefficients and conductivities by 2% or less, with a coefficient's size taken as at least 86 μV/K and at most 500.", "The highest power factor is sought among the dopings of 10¹⁷ to 10²¹ per cm³ that give the coefficient the carriers' own sign, and leave the Fermi level within 0.5 eV of the gap. At 300 K its coefficient is under 100 μV/K in size, so the carriers' own conduction of heat would leave a poor thermoelectric."]}, "run_times": {"this_property": ["r²SCAN+SOC single point with band energies, 3 runs (11 atoms, 64 k-points): from 14 s (bands at 30 k-points) to 21 s (bands at 66 k-points) on 16 vCPUs (AMD EPYC), summing to 50 s.", "r²SCAN+SOC single point with band energies (11 atoms, 64 k-points, bands at 144 k-points): 5.0 min on 4 vCPUs (Intel Xeon).", "BoltzTraP2, band interpolation and Boltzmann transport, 3 runs (11 atoms, 13 bands): from 23 s (225 irreducible k-points) to 24 s (149 irreducible k-points) on 4 vCPUs (AMD EPYC), summing to 70 s.", "BoltzTraP2, band interpolation and search for valleys (11 atoms, 13 bands, 87 irreducible k-points): 4 s on 4 vCPUs (AMD EPYC).", "Together these used 38 vCPU-minutes."]}}